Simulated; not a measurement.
{"formula": "Y2Cu4Ga3Al", "space_group": "P-4m2", "property": "electric field gradients and quadrupole couplings", "method": {"name": "r²SCAN", "program": "dft", "known_error": "In our tests on 74 crystals, 83 quadrupole couplings of various elements lay typically 10% from the measured ones, and within 25% four times in five, though small ones can be far off."}, "caution": "Some of these results are doubtful; see the notes after them.", "structure": {"cell": {"a": 4.076, "c": 10.128}, "sites": [["Y", "2g", 0, 0.5, 0.2455], ["Cu", "1a", 0, 0, 0], ["Cu", "1b", 0.5, 0.5, 0], ["Cu", "2g", 0, 0.5, 0.6358], ["Ga", "1c", 0.5, 0.5, 0.5], ["Ga", "2g", 0, 0.5, 0.8703], ["Al", "1d", 0, 0, 0.5]], "relaxed_in": "r²SCAN", "starting_structure": "a calculated one from the Alexandria database"}, "values": {"sites": null}, "ground_state": {"method": "r²SCAN", "program": "dft", "energy_above_hull_meV_per_atom": 7, "magnetic_order": "none"}, "notes_on_the_results": {"notes": ["The gradients are for atoms at rest. Vzz is the tensor's principal value of largest size, in 10²¹ V/m², and η its asymmetry. C_Q is the size of eQVzz/h, for ⁶³Cu, which has spin 3/2 and Q = −220 mb (Stone, IAEA, INDC(NDS)-0833, 2021). A site's number counts its element's sites in the structure's order. None is given as a value, since a gradient at Cu didn't settle.", "At Cu1, Vzz = −0.29 along c and η = 0, so ⁶³Cu has C_Q = 1.56 MHz and its NQR line at 0.779 MHz. A coarser mesh of k-points changes it by 22%.", "The gradient at Cu2 didn't settle, since its Vzz of about −0.28 changes by 0.08 on a coarser mesh of k-points.", "At Cu3, Vzz = −0.86 at right angles to c and η = 0.69, so ⁶³Cu has C_Q = 4.56 MHz and its NQR line at 2.45 MHz. A coarser mesh of k-points changes it by 7%.", "By Löwdin's projections, Cu1's d orbitals hold 9.69 electrons, and dxy + dx²−y² − (dxz + dyz)/2 − dz² is +0.01, with z along the axis of Vzz; Cu3's d orbitals hold 9.69 electrons, and dxy + dx²−y² − (dxz + dyz)/2 − dz² is 0.00, with z along the axis of Vzz. These counts move charge from anions to cations, so they compare only between sites with like neighbours, and to about 0.03 electron. A positive imbalance makes Vzz more positive, but uneven p orbitals, which aren't counted, often outweigh it.", "Vzz at other sites: Y +3.15, Ga1 −2.20, Ga2 +1.31, Al −1.46.", "At another element's site that isn't called unsure, a coarser mesh of k-points may change the gradient by up to a quarter, or by 0.04 × 10²¹ V/m² where it is small."]}, "run_times": {"this_property": ["r²SCAN single point with electric field gradients, 2 runs (10 atoms): 21 s (1,152 k-points) and 34 s (2,312 k-points) on 16 vCPUs (AMD EPYC).", "r²SCAN single point (10 atoms, 576 k-points): 68 s on 4 vCPUs (AMD EPYC).", "Together these used 19 vCPU-minutes."]}}